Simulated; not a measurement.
{"formula": "Zr2Co2Pt", "space_group": "P4/mbm", "property": "electric field gradients and quadrupole couplings", "method": {"name": "r²SCAN", "program": "dft", "known_error": "These runs use the DFT code's usual PAW data, as the ground state did."}, "notes": ["The gradients are for atoms at rest. Vzz is the tensor's principal value of largest size. A coupling is the size of eQVzz/h, for the isotope's tabulated quadrupole moment Q (Stone, IAEA, INDC(NDS)-0833, 2021).", "Spin–orbit coupling is left out, which can move the gradients at and beside Pt. In our tests it moved some heavy elements' by next to nothing, and Bi's in Bi₂Se₃ by over half.", "We haven't compared a gradient at Pt with measurement, so the known error doesn't cover it.", "The gradients are those of the magnetic state, whose order, uneven filling of the orbitals or slight distortion can give a site a gradient or an asymmetry that the structure's symmetry forbids. Where it makes a site's atoms differ, the largest is given. An NQR line leaves out the hyperfine field of that order, which would split it.", "The remaining notes are on the crystal's structure and ground state.", "r²SCAN puts the magnetic metals Cr, Fe and Co too low in energy beside many of their compounds, so one that has been made can seem unstable, most of all where that element is among its competing phases.", "r²SCAN can give a metal moments that are too large, or that the real one lacks, and can choose the wrong order."], "caution": "Some of these results are doubtful; see the notes after them.", "values": {"sites": {"Zr": {"Vzz_1e21_V_per_m2": 2.77, "asymmetry": 0.75, "isotope": "91Zr", "quadrupole_coupling_size_MHz": 11.8, "highest_NQR_line_MHz": 3.25}, "Co": {"Vzz_1e21_V_per_m2": 3.93, "asymmetry": 0.24, "isotope": "59Co", "quadrupole_coupling_size_MHz": 40.0, "highest_NQR_line_MHz": 8.51}, "Pt": {"Vzz_1e21_V_per_m2": 30.7, "asymmetry": 0.0, "Vzz_axis": "along c"}}}, "structure": {"cell": {"a": 6.87, "c": 3.357}, "sites": [["Zr", "4g", 0.1818, 0.6818, 0], ["Co", "4h", 0.3807, 0.8807, 0.5], ["Pt", "2b", 0, 0, 0.5]], "relaxed_in": "r²SCAN", "starting_structure": "a calculated one from the Open Quantum Materials Database"}, "ground_state": {"method": "r²SCAN", "program": "dft", "energy_above_hull_meV_per_atom": 105, "magnetic_order": "ferromagnetic"}, "notes_on_the_results": {"notes": ["By Löwdin's projections in the DFT code, Pt's d orbitals hold 8.97 electrons, and dxy + dx²−y² − (dxz + dyz)/2 − dz² is −0.10, with z along the axis of Vzz. These counts move charge from anions to cations, so they compare only between sites with like neighbours, and to about 0.03 electron. A positive imbalance makes Vzz more positive, but uneven p orbitals, which aren't counted, often outweigh it.", "The gradient at Pt is what is left of large parts that cancel.", "At Zr and Co, a coarser mesh of k-points may change the gradient by up to a quarter, or by 0.04 × 10²¹ V/m² where it is small."]}, "run_times": {"this_property": ["r²SCAN single point with electric field gradients (10 atoms, 2,448 k-points, spin-polarised): 74 s on 16 vCPUs (Intel Xeon).", "r²SCAN single point with electric field gradients on a coarser k-mesh as a check (10 atoms, 1,176 k-points, spin-polarised): 3.1 min on 4 vCPUs (Intel Xeon).", "r²SCAN single point (10 atoms, 500 k-points, spin-polarised): 96 s on 4 vCPUs (AMD EPYC).", "Together these used 38 vCPU-minutes."]}}